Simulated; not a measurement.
{"fragment": "Ni(CH3N(CH3)CH2C(CH3)O)(dmap)", "formula": "NiC10H23N2O2", "abbreviations": {"dmap": "1-dimethylamino-2-propoxide, C5H12NO"}, "face": "NiAl(110)", "about": "Part of a network of reactions for the thermal atomic layer deposition of NiAl on itself. The slab was cut from the crystal at rev-vdW-DF2's lattice (a = 2.881 Å), and is 6.2 Å thick, with its lowest 50% of atoms held and Al and Ni outermost. In rev-vdW-DF2 it had the lowest surface energy of 8 endings of 5 low-index faces that aren't polar, each in its smallest cell, at chemical potentials midway between those of the film's equilibria with its two neighbouring solids. In rev-vdW-DF2's tests of this slab with Cl, CO and an adatom, a finer k-mesh than the energies' moved an energy of adsorption by up to 0.02 eV (1.2%), a wider cell (where the site was the same) by 0.01 eV (1.1%), and more held layers by 0.04 eV (2.9%), where the percentages are of those energies' mean size.", "method": "Plane-wave PAW DFT. rev-vdW-DF2 made the structures and vibrations, from starts that learned potentials proposed, and r²SCAN+rVV10, optB88-vdW and RPBE are single points on those structures. optB88-vdW is close kin to rev-vdW-DF2, so their agreement shows little, and RPBE has no dispersion, so it binds large fragments too weakly. A star marks what is adsorbed. Each fragment is alone in its cell on a clean face, where a film that grows is crowded and rough. Energies are electronic, with no zero-point energy unless they say so. The slab is Al56Ni56, with its lowest 56 atoms held, in a cell of 1.64 nm² by 25 Å, with a dipole correction. Its k-mesh is 2×2 shifted for structures and 3×3 for energies, which are extrapolated from a Gaussian smearing of 0.2 eV. Each energy had a search for lower electronic states. rev-vdW-DF2's also tested for a magnet, and the other methods have spin only where it found one. Free molecules and solids were relaxed in rev-vdW-DF2 too, in cells and meshes of their own, and each method has one cutoff for them and the slab. Atoms count as bonded within 1.22 times the sum of their covalent radii plus 0.1 Å, and hollows of different stacking aren't told apart. Wavenumbers are with the slab held still, so by the reduced mass the stretch of a bond to one of its atoms is too low, by up to about half where that atom is much the lighter.", "search": "The learned potential PET-MAD relaxed 112 starts, which were made by docking it at random sites. It then tried 96 changes to the lowest. Another learned potential relaxed 144 more starts. DFT relaxed 4 of the proposed structures.", "known_errors": ["Against 9 binding energies of H, O and small molecules on Ru, Rh and Ir, derived from measurements, the mean absolute error was 0.33 eV (29% of the mean size) in rev-vdW-DF2, 0.49 (43%) in r²SCAN+rVV10, 0.33 (29%) in optB88-vdW and 0.29 (25%) in RPBE. In rev-vdW-DF2, all of them were too strong. RPBE's error is mostly that of NH₃ and two alkanes, which it binds too weakly or not at all. In rev-vdW-DF2, 7 differences between them of over 0.2 eV (0.61 on average) were 25% off, and 100% had the right sign. So rev-vdW-DF2 missed our pass mark (0.2 eV and 25%, with differences under 50% off and 85% right in sign). Trends between faces are barely tested. No measured case had a halogen, a precursor or a large ligand, or was on Mo or a compound.", "In all 26 whole reactions that were checked against tabulated enthalpies (of metal halides, carbonyls and RuO₄), all four methods put the way from the gaseous precursor to the film too far uphill, by a mean 1.6 to 1.9 eV a molecule (47% to 57% of the mean size). Their spread doesn't show this error, and how it's shared among the steps is unknown.", "A random 75 early fragments were searched again, about three times as hard and from another seed. In rev-vdW-DF2 that found a state over 0.1 eV lower (3% of a mean formation energy) in 6 of them, by at most 0.8 eV. The larger ones among them had had about 50 to 65 starts on PET-MAD, where later ones have 112."], "first_starts_that_became_something_else_on_PET-MAD": {"Ni(CH3N(CH3)CH2C(CH3)O)* + dmap*": 6, "Ni(dmap)* + CH3N(CH3)CH2C(CH3)O*": 2, "Ni(CH3N(CH3)CH2CH(CH3)OC(CH3)(O)CH2N(CH3)CH3)*": 1}, "formation_energy_eV": {"reaction": "Ni(solid) + 10 CH4(g) + 2 H2O(g) + 2 NH3(g) → Ni(CH3N(CH3)CH2C(CH3)O)(dmap)* + 13.5 H2(g)", "rev-vdW-DF2": 7.5, "r²SCAN+rVV10": 8.36, "optB88-vdW": 7.06, "RPBE": 12.62, "range": "5.56 eV, 63% of their mean size (1.30 eV without RPBE)", "signs": "agree"}, "in_rev-vdW-DF2": {"bonded": "Ni to 1 Al and 2 Ni; O to 1 Al (×2); C to 1 Ni; N to 1 Al", "bonds_to_the_slab_Å": {"Ni1–Al(s)": [2.52], "Ni1–Ni(s)": [2.52, 2.69], "O8–Al(s)": [1.87], "C25–Ni(s)": [2.06], "O26–Al(s)": [1.86], "N30–Al(s)": [2.21]}, "own_bonds_Å": {"C2–C6": 1.52, "Ni1–O8": 1.9, "C6–O8": 1.44, "C6–C9": 1.52, "Ni1–N12": 2.11, "C9–N12": 1.48, "N12–C13": 1.47, "N12–C17": 1.48, "C21–C25": 1.53, "Ni1–O26": 1.95, "C25–O26": 1.49, "C25–C27": 1.54, "C27–N30": 1.49, "N30–C31": 1.48, "N30–C35": 1.48}, "bader_charge_e": -1.39, "bader_charges_e": {"Ni1": 0.47, "C2": 0.01, "C6": 0.48, "O8": -1.24, "C9": 0.31, "N12": -0.94, "C13": 0.32, "C17": 0.29, "C21": -0.02, "C25": 0.2, "O26": -1.2, "C27": 0.29, "N30": -1.09, "C31": 0.28, "C35": 0.28}, "work_function_eV": {"clean": 4.87, "with_it": 3.35}, "d_band_centre_of_the_bonded_atoms_when_clean_eV": -1.54, "largest_move_of_a_slab_atom_Å": 0.22, "poses_and_their_eV_above_it_on_the_structures_mesh": [["Ni to 1 Al and 2 Ni; O to 1 Al (×2); C to 1 Ni; N to 1 Al", 0.0], ["Ni to 2 Al and 1 Ni; O to 1 Al (×2); C to 1 Ni; N to 1 Al", 0.25], ["Ni to 2 Al and 1 Ni; O to 1 Al; C to 1 Al; O to 1 Ni; N to 1 Al", 0.34]], "structure_Å": "Ni1 0.00 0.00 1.88; C2 2.37 -2.90 3.52; H3 3.07 -2.08 3.71; H4 2.29 -3.52 4.42; H5 2.77 -3.51 2.70; C6 1.00 -2.35 3.14; H7 0.30 -3.18 2.92; O8 1.12 -1.53 1.96; C9 0.44 -1.46 4.25; H10 1.23 -0.76 4.57; H11 0.15 -2.08 5.12; N12 -0.69 -0.65 3.77; C13 -1.01 0.41 4.73; H14 -1.35 -0.02 5.69; H15 -1.79 1.05 4.31; H16 -0.11 1.02 4.92; C17 -1.90 -1.48 3.54; H18 -2.21 -1.97 4.49; H19 -2.71 -0.83 3.19; H20 -1.71 -2.23 2.77; C21 0.56 3.14 2.60; H22 1.33 2.46 2.19; H23 0.95 4.17 2.57; H24 0.43 2.85 3.66; C25 -0.78 3.02 1.85; O26 -1.15 1.58 1.84; C27 -1.74 3.85 2.72; H28 -1.28 4.85 2.77; H29 -1.73 3.44 3.76; N30 -3.17 4.04 2.35; C31 -3.68 5.23 3.08; H32 -3.16 6.13 2.73; H33 -4.75 5.34 2.86; H34 -3.54 5.10 4.17; C35 -3.95 2.86 2.80; H36 -3.59 1.96 2.28; H37 -5.01 3.01 2.58; H38 -3.83 2.74 3.89; Al(s) -1.14 1.24 0.01; Ni(s) -1.11 -1.28 -0.21; Ni(s) 1.27 0.45 -0.24; Al(s) 1.30 -2.10 0.19; Ni(s) -0.94 3.75 -0.07; Al(s) -3.38 4.48 0.20"}, "run_times": ["a search for a fragment's poses with the learned potential PET-MAD (150 atoms): 1,521 s on 16 vCPUs (AMD EPYC).", "relaxations with a learned potential, and not DFT (150 atoms): 39 s on one shared H100.", "rev-vdW-DF2 relaxation of a slab, 5 runs (112 to 150 atoms): 39 to 772 s each on 16 vCPUs (AMD EPYC).", "rev-vdW-DF2 single point on a slab, with a search for lower electronic states, 3 runs (112 to 150 atoms): 30 to 659 s each on 16 vCPUs (AMD EPYC).", "r²SCAN+rVV10 single point on a slab, with a search for lower electronic states, 2 runs (112 to 150 atoms): 181 to 408 s each on 16 vCPUs (AMD EPYC).", "optB88-vdW single point on a slab, with a search for lower electronic states, 2 runs (112 to 150 atoms): 49 to 161 s each on 16 vCPUs (AMD EPYC).", "RPBE single point on a slab, with a search for lower electronic states, 2 runs (112 to 150 atoms): 39 to 124 s each on 16 vCPUs (AMD EPYC).", "rev-vdW-DF2 force constants of an adsorbate by finite differences in the DFT code, 7 runs (150 atoms): 1,051 to 2,203 s each on 16 vCPUs (AMD EPYC, Intel Xeon)."]}